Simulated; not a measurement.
{"formula": "C28H36N2O4S2", "space_group": "P-1", "property": "band gap", "method": {"name": "HSE06, without phonons or spin–orbit coupling, but for the values that name the coupling", "program": "dft", "known_error": ""}, "notes": ["Coordinates of k are in the reciprocal axes of the conventional cell."], "values": {"band_gap_eV": 2.81, "gap_type": "indirect", "valence_top_at": "zone-boundary point k = (0.5, 0.5, 0)", "conduction_bottom_at": "zone-boundary point k = (0, 0.5, 0)", "least_direct_gap_eV": 2.98, "least_direct_gap_at": "zone-boundary point k = (0.5, 0.5, 0.5)", "band_gap_with_spin_orbit_eV": 2.81}, "structure": {"cell": {"a": 4.827, "b": 8.577, "c": 16.007, "alpha": 73.79, "beta": 83.6, "gamma": 75.6}, "sites": [["C", "2i", 0.0122, 0.288, 0.1699], ["C", "2i", 0.0136, 0.8052, 0.8961], ["C", "2i", 0.1572, 0.7092, 0.5354], ["C", "2i", 0.2431, 0.1927, 0.2346], ["C", "2i", 0.2313, 0.7049, 0.9644], ["C", "2i", 0.2539, 0.7945, 0.0322], ["C", "2i", 0.313, 0.7188, 0.4585], ["C", "2i", 0.3539, 0.6367, 0.3874], ["C", "2i", 0.3566, 0.1712, 0.6444], ["C", "2i", 0.3502, 0.3407, 0.7509], ["C", "2i", 0.4604, 0.7721, 0.1752], ["C", "2i", 0.4443, 0.9303, 0.4995], ["C", "2i", 0.4643, 0.6903, 0.102], ["C", "2i", 0.4791, 0.8398, 0.4382], ["H", "2i", 0.0164, 0.6268, 0.5663], ["H", "2i", 0.0548, 0.4101, 0.1352], ["H", "2i", 0.0418, 0.8288, 0.0637], ["H", "2i", 0.0708, 0.9234, 0.8614], ["H", "2i", 0.1966, 0.1612, 0.0712], ["H", "2i", 0.1938, 0.0747, 0.2725], ["H", "2i", 0.1952, 0.6864, 0.7949], ["H", "2i", 0.1741, 0.5858, 0.9974], ["H", "2i", 0.1249, 0.3371, 0.7646], ["H", "2i", 0.2624, 0.264, 0.2799], ["H", "2i", 0.2409, 0.8018, 0.2022], ["H", "2i", 0.3154, 0.9128, 0.0001], ["H", "2i", 0.3192, 0.3363, 0.9279], ["H", "2i", 0.3683, 0.4695, 0.7392], ["H", "2i", 0.4528, 0.1638, 0.2016], ["H", "2i", 0.4104, 0.5687, 0.13], ["H", "2i", 0.4424, 0.6719, 0.9323], ["H", "2i", 0.4748, 0.1089, 0.8494], ["O", "2i", 0.181, 0.096, 0.6854], ["O", "2i", 0.24, 0.5335, 0.3755], ["N", "2i", 0.4403, 0.296, 0.6696], ["S", "2i", 0.2123, 0.8523, 0.584]], "relaxed_in": "r²SCAN+rVV10", "starting_structure": "a measured one from the Crystallography Open Database"}, "ground_state": {"method": "r²SCAN+rVV10", "program": "dft", "energy_above_hull_meV_per_atom": 130, "band_gap_eV": 2.2, "magnetic_order": "none"}, "notes_on_the_results": {"notes": ["Spin–orbit coupling doesn't change the gap in r²SCAN on this structure, and so is taken not to change HSE06's.", "The remaining notes are on the crystal's structure and ground state.", "Its volume ends 6% smaller than in the measured structure from which it began. The calculation leaves out thermal and zero-point expansion."]}, "run_times": {"this_property": ["HSE06 single point with band energies (72 atoms, 18 k-points, bands at 6 k-points): 75 s on 32 vCPUs (Intel Xeon).", "r²SCAN single point, 2 runs (72 atoms): 23 s (24 k-points) and 29 s (80 k-points) on 16 vCPUs.", "r²SCAN single point with band energies, 3 runs (72 atoms, 24 k-points): from 15 s (bands at 51 k-points) to 51 s (bands at 78 k-points) on 16 vCPUs, summing to 1.7 min.", "r²SCAN+SOC single point with band energies (72 atoms, 24 k-points, with a search for the band edges over many further k-points): 77 s on 16 vCPUs (Intel Xeon).", "Together these used 1.7 vCPU-hours.", "Of these, the runs added for a study of the band edges with spin–orbit coupling (methods run: r²SCAN, r²SCAN+SOC) used 61 vCPU-minutes.", "A calculation may also rest on runs that weren't added for it."]}}